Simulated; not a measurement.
{"formula": "Pr2Ni3Ge5", "space_group": "Ibam", "property": "Bader charges", "method": {"name": "r²SCAN, with Bader's analysis of the density", "program": "our DFT code", "known_error": "In our tests on ten compounds of lanthanides with 4f in the core, our DFT code's charge on the lanthanide was 0.03 to 0.08 e higher than VASP's, and no other element's differed by more."}, "notes": ["Sites are numbered by element in the order of the structure's list, and are given only where an element's atoms differ by 0.05 e or more.", "A Bader charge is not an oxidation state: in a salt it's usually smaller, and in an alloy it also counts how the atoms share the space.", "Our own script averages the atoms' charges, and gives any maximum of the density on a bond between two like atoms of a non-metal or metalloid to those atoms.", "Electrons between the atoms, as in an electride, count as an atom's unless the density has a maximum there.", "The remaining notes are on the crystal's structure and ground state.", "Pr is calculated as trivalent, with its 4f electrons held in the core, so their moment and levels are left out. Its PAW file is pslibrary's, regenerated with an added f projector that was set by agreement with VASP."], "structure": {"cell": {"a": 9.787, "b": 11.806, "c": 5.979}, "sites": [["Pr", "8j", 0.2388, 0.3684, 0], ["Ni", "4a", 0, 0, 0.25], ["Ni", "8j", 0.1092, 0.6334, 0], ["Ge", "4b", 0.5, 0, 0.25], ["Ge", "8g", 0, 0.2379, 0.25], ["Ge", "8j", 0.1513, 0.1032, 0]], "relaxed_in": "r²SCAN", "starting_structure": "a calculated one from the Materials Project"}, "values": {"mean_charges_e": {"Pr": 1.52, "Ni": -0.41, "Ge": -0.36}, "charges_of_unlike_sites_e": {"Ni1": -0.26, "Ni2": -0.48, "Ge1": -0.29, "Ge2": -0.32, "Ge3": -0.44}, "mean_basin_volumes_Å3": {"Pr": 19.5, "Ni": 14.3, "Ge": 18.2}}, "ground_state": {"method": "r²SCAN", "program": "our DFT code", "energy_above_hull_meV_per_atom": 12, "magnetic_order_without_4f_moments": "none"}, "run_times": {"this_property": ["Our DFT code, r²SCAN single point with Bader charges (20 atoms, 288 k-points): 39 s on 16 vCPUs (AMD EPYC)."]}}